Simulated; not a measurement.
{"formula": "Mn3Cr2Te8", "space_group": "P-3m1", "property": "Bader charges", "method": {"name": "r²SCAN+rVV10, with Bader's analysis of the density", "program": "our DFT code", "known_error": "In our tests on over 100 crystals, our DFT code's and VASP's mean charges of an element differed by 0.01 e in the median, and by about 0.3 e at most, in perchlorates, where our DFT code's match a calculation with all the electrons."}, "notes": ["Sites are numbered by element in the order of the structure's list, and are given only where an element's atoms differ by 0.05 e or more.", "A Bader charge is not an oxidation state: in a salt it's usually smaller, and in an alloy it also counts how the atoms share the space.", "Our own script averages the atoms' charges, and gives any maximum of the density on a bond between two like atoms of a non-metal or metalloid to those atoms.", "Electrons between the atoms, as in an electride, count as an atom's unless the density has a maximum there.", "The values leave out spin–orbit coupling.", "The remaining notes are on the crystal's structure and ground state.", "r²SCAN+rVV10 can give a metal moments that are too large, or that the real one lacks, and can choose the wrong order."], "values": {"mean_charges_e": {"Mn": 0.92, "Cr": 0.94, "Te": -0.58}, "charges_of_unlike_sites_e": {"Te1": -0.54, "Te2": -0.59}, "mean_basin_volumes_Å3": {"Mn": 12.7, "Cr": 12.2, "Te": 34.6}}, "structure": {"cell": {"a": 7.948, "c": 6.199}, "sites": [["Mn", "3e", 0.5, 0, 0], ["Cr", "1a", 0, 0, 0], ["Cr", "1b", 0, 0, 0.5], ["Te", "2d", "1/3", "2/3", 0.2356], ["Te", "6i", 0.1654, 0.8346, 0.7499]], "relaxed_in": "r²SCAN+rVV10", "starting_structure": "a calculated one, made by putting other elements into a structure from the Materials Project or the Crystallography Open Database and relaxing it with the learned potential PET-OMat"}, "ground_state": {"method": "r²SCAN+rVV10", "program": "our DFT code", "energy_above_hull_meV_per_atom": 10, "magnetic_order": "ferromagnetic"}, "run_times": {"this_property": ["Our DFT code, r²SCAN+rVV10 single point with Bader charges (13 atoms, 384 k-points, spin-polarised): 66 s on 16 vCPUs (AMD EPYC)."]}}